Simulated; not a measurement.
{"formula": "Mn2InGaO6", "space_group": "R3", "property": "band gap", "method": {"name": "HSE06, without phonons or spin–orbit coupling", "program": "dft", "known_error": "In our tests on 44 magnetic insulators of 3d metals, HSE06 missed the measured gap, mostly an edge of absorption, by 0.7 eV on average, and was usually too wide."}, "notes": ["The least direct gap is taken within one spin.", "HSE06's band edges were sought on its k-mesh, at points where the ground state's bands lie at or near their edges, and where its own levels pointed to a narrower gap. So a place that symmetry doesn't fix is usually taken from those bands, and is only rough.", "HSE06 with spin–orbit coupling isn't set up here for magnets.", "Spin–orbit coupling, which is left out, may change this gap.", "Coordinates of k are in the reciprocal axes of the conventional cell.", "The remaining notes are on the crystal's structure and ground state.", "r²SCAN+U can choose the wrong magnetic order, or give one to a crystal that really has none."], "values": {"band_gap_eV": 1.69, "gap_type": "indirect", "valence_top_at": "zone-boundary point k = (0.5, 0, 0.5)", "conduction_bottom_at": "near k = (0.41, −0.24, 0.87)", "least_direct_gap_eV": 1.84, "least_direct_gap_at": "zone-boundary point k = (0.5, 0, 0.5)", "band_gap_with_spin_orbit_eV": null, "sizes_of_the_largest_moments_within_atomic_spheres_μB": {"Mn": 4.1}}, "structure": {"cell": {"a": 5.135, "c": 14.094}, "sites": [["Mn", "3a", 0, 0, 0], ["Mn", "3a", 0, 0, 0.4833], ["In", "3a", 0, 0, 0.2065], ["Ga", "3a", 0, 0, 0.6916], ["O", "9b", 0.0112, 0.628, 0.264], ["O", "9b", 0.0435, 0.3612, 0.7523]], "relaxed_in": "r²SCAN+U (U = 1.7 eV on Mn)", "starting_structure": "a calculated one from the Alexandria database"}, "ground_state": {"method": "r²SCAN+U", "program": "dft", "energy_above_hull_meV_per_atom": 48, "band_gap_eV": 0.86, "magnetic_order": "ferromagnetic"}, "notes_on_the_results": {"notes": ["Both edges belong to the majority spin."]}, "run_times": {"this_property": ["HSE06 single point with band energies (10 atoms, 4×4×4 k-mesh, bands at 2 k-points, spin-polarised): 55 s on 16 vCPUs (AMD EPYC)."]}}